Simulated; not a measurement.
{"formula": "IrWSe4", "space_group": "Cm", "property": "relaxed structure and formation energy", "method": {"name": "r²SCAN+rVV10", "program": "our DFT code", "known_error": "On layered crystals in our tests, it missed measured formation enthalpies by 0.08 eV per atom and volumes by 1.9% on average. Its competing phases and elements may have used any of our builds. Put on one zero, their energies agreed within 0.13 meV per atom in nine of ten, but about one magnetic run in fifty ended in another state."}, "notes": ["The values with spin–orbit coupling rest on a further run, with no atom moved and the spins started along c. All the others leave it out. In our tests on six compounds, our DFT code and VASP differed by 0.01 eV per atom on average in the coupling's effect on the formation energy.", "The hull is built from a list of measured and predicted phases of these elements, in the same method. Most of those were relaxed by a learned potential and then loosely by DFT, which in a few left the potential's cell as it was.", "In our tests the cohesive energies of 22 transition metals missed by 0.4 eV per atom on average, and a compound carries its elements' errors in proportion.", "A label such as Se1 counts that element's sites, in the structure's order.", "The formation energy is relative to fcc Ir, bcc W and trigonal Se.", "Our list of phases has no other structure of this formula, so none was compared.", "Its gap is called direct or indirect in the zone of the magnetic cell, which is twice as large as the crystal's primitive cell and folds its bands.", "Without a U, the gap in r²SCAN+rVV10 of a compound with moments on an open d shell can be several times too narrow.", "With spin–orbit coupling a gap in r²SCAN+rVV10 is usually too narrow, so it needn't be nearer the real one than the gap without.", "The magnetic orders were compared without spin–orbit coupling, which is strong on W, and can change which is lowest.", "r²SCAN+rVV10 can choose the wrong magnetic order, or give one to a crystal that really has none."], "structure": {"cell": {"a": 12.803, "b": 3.531, "c": 5.861, "beta": 101.93}, "sites": [["Ir", "2a", 0, 0, 0], ["W", "2a", 0.4957, 0, 0.5969], ["Se", "2a", 0.1033, 0, 0.4168], ["Se", "2a", 0.3962, 0, 0.1508], ["Se", "2a", 0.635, 0, 0.9426], ["Se", "2a", 0.8585, 0, 0.6381]], "relaxed_in": "r²SCAN+rVV10", "before_relaxation": {"source": "a calculated one from the Alexandria database", "space_group": "Cm", "cell": {"a": 13.716, "b": 3.52, "c": 5.961, "beta": 101.65}, "sites": [["Ir", "2a", 0, 0, 0], ["W", "2a", 0.4963, 0, 0.5953], ["Se", "2a", 0.0967, 0, 0.4123], ["Se", "2a", 0.4031, 0, 0.1552], ["Se", "2a", 0.6277, 0, 0.9368], ["Se", "2a", 0.8668, 0, 0.642]]}}, "values": {"formation_energy_eV_per_atom": -0.413, "energy_above_hull_meV_per_atom": 101, "cohesive_energy_eV_per_atom": 4.88, "band_gap_eV": 0.57, "gap_is_direct": false, "least_direct_gap_eV": 0.63, "density_g_per_cm3": 8.86, "volume_Å3_per_atom": 21.6, "magnetic_order": "antiferromagnetic", "kind_of_order_is_decided_in_this_method": true, "net_moment_μB_per_formula_unit": 0.0, "formation_energy_with_spin_orbit_eV_per_atom": -0.398, "band_gap_with_spin_orbit_eV": 0.44, "dimensions_of_bonding": 2, "is_polar": true, "nearest_neighbours_Å": {"W–Se": 2.41, "Ir–Se": 2.48}, "neighbours": {"Ir": "6 Se at 2.48 to 2.54 Å and 2 W at 2.94 Å [IrSe₆ octahedron, angles 82 to 106°]", "W": "6 Se at 2.41 to 2.66 Å and 2 Ir at 2.94 Å [WSe₆ octahedron, uneven bonds, angles 78 to 109°]", "Se1": "1 Ir at 2.53 Å and 2 W at 2.59 Å", "Se2": "2 Ir at 2.48 Å and 1 W at 2.66 Å", "Se3": "1 W at 2.41 Å and 2 Ir at 2.54 Å", "Se4": "1 Ir at 2.49 Å and 2 W at 2.54 Å"}, "shortest_distances_of_other_pairs_Å": {"Ir–Ir": 3.53, "W–W": 3.53}, "lowest_mixture_of_other_formulas": [{"formula": "IrSe2", "space_group": "Pnma", "share_of_atoms": 0.5, "formation_energy_eV_per_atom": -0.414, "structure_is_from": "the Materials Project"}, {"formula": "WSe2", "space_group": "P6_3/mmc", "share_of_atoms": 0.5, "formation_energy_eV_per_atom": -0.614, "structure_is_from": "the Materials Project"}], "energy_above_that_mixture_meV_per_atom": 101}, "notes_on_the_results": {"notes": ["DFT reaches this structure both by itself and after a learned potential has taken the relaxation's first steps. No distortion of lower symmetry was looked for, except any that an order of spins or orbitals brings, so the crystal may be unstable against one.", "Through its 6 Se, Ir shares edges with 2 Ir and 4 W. Through its 6 Se, W shares edges with 4 Ir and 2 W.", "The strongest bonds, judged by their lengths, form layers, and the shortest contact between those is Se–Se at 3.67 Å."]}, "run_times": {"relaxation_and_ground_state": ["The learned potential PET-MAD, first guess at the structure, which DFT may not use (6 atoms): 12 s on 4 vCPUs (AMD EPYC).", "Our DFT code, r²SCAN+rVV10 single point, 12 runs (6 atoms): from 11 s (240 k-points, spin-polarised, light settings) to 23 s (64 k-points, spin-polarised) on 4 vCPUs, summing to 3.0 min.", "Our DFT code, r²SCAN+rVV10 single point, 12 runs (spin-polarised): from 8 s (6 atoms, 240 k-points, light settings) to 59 s (24 atoms, 70 k-points, light settings) on 16 vCPUs (AMD EPYC), summing to 4.4 min.", "Our DFT code, r²SCAN+rVV10 relaxation, 13 runs: from 8 s (6 atoms, 288 k-points, 2 steps) to 85 s (6 atoms, 336 k-points, spin-polarised, 13 steps) on 16 vCPUs, summing to 6.8 min.", "Our DFT code, r²SCAN+rVV10 single point with band energies, 3 runs (12 atoms, spin-polarised): from 13 s (48 k-points, bands at 13 k-points) to 61 s (180 k-points, bands at 259 k-points) on 16 vCPUs (AMD EPYC), summing to 2.0 min.", "Our DFT code, r²SCAN+rVV10+SOC single point with band energies, 2 runs (12 atoms, 48 k-points): 43 s (bands at 13 k-points) and 52 s (with a search for the band edges over many further k-points) on 16 vCPUs (AMD EPYC).", "Together these used 4.2 vCPU-hours."]}}